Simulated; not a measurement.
{"formula": "ScRu4B4", "space_group": "I4_1/acd", "property": "Bader charges", "method": {"name": "r²SCAN, with Bader's analysis of the density", "program": "our DFT code", "known_error": "In our tests on over 100 crystals, our DFT code's and VASP's mean charges of an element differed by 0.01 e in the median, and by about 0.3 e at most, in perchlorates, where our DFT code's match a calculation with all the electrons."}, "notes": ["A Bader charge is not an oxidation state: in a salt it's usually smaller, and in an alloy it also counts how the atoms share the space.", "Our own script averages the atoms' charges, and gives any maximum of the density on a bond between two like atoms of a non-metal or metalloid to those atoms.", "Electrons between the atoms, as in an electride, count as an atom's unless the density has a maximum there."], "values": {"mean_charges_e": {"Sc": 1.7, "Ru": -0.2, "B": -0.22}, "mean_basin_volumes_Å3": {"Sc": 10.4, "Ru": 14.8, "B": 7.7}}, "structure": {"origin_choice": 2, "cell": {"a": 7.345, "c": 14.906}, "sites": [["Sc", "8b", 0, 0.25, 0.125], ["Ru", "32g", 0.1145, 0.0961, 0.4365], ["B", "32g", 0.1362, 0.0812, 0.2939]], "relaxed_in": "r²SCAN", "starting_structure": "a calculated one from the Materials Project"}, "ground_state": {"method": "r²SCAN", "program": "our DFT code", "energy_above_hull_meV_per_atom": 61, "magnetic_order": "none"}, "run_times": {"this_property": ["Our DFT code, r²SCAN single point with Bader charges (36 atoms, 245 k-points): 49 s on 16 vCPUs (AMD EPYC)."]}}